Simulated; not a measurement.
{"formula": "Zr3Cu3Al2", "space_group": "P-62m", "property": "relaxed structure and formation energy", "method": {"name": "r²SCAN", "program": "dft", "known_error": "On alloys and other crystals with few anions or none in our tests, it missed measured formation enthalpies by 0.05 eV per atom and volumes by 1.5% on average. Its competing phases and elements may have used any of our builds. Put on one zero, their energies agreed within 0.13 meV per atom in nine of ten, but about one magnetic run in fifty ended in another state."}, "notes": ["A learned potential took the relaxation's first steps, and DFT finished it. No distortion of lower symmetry was looked for, except any that an order of spins or orbitals brings, so the crystal may be unstable against one.", "The hull is built from a list of measured and predicted phases of these elements, in the same method. Most of those were relaxed by a learned potential and then loosely by DFT, which in a few left the potential's cell as it was.", "In our tests the cohesive energies of 22 transition metals missed by 0.4 eV per atom on average, and a compound carries its elements' errors in proportion.", "The states at the Fermi level are averaged over about 0.1 eV.", "The formation energy is relative to ω-Zr (lower in r²SCAN than its usual form), fcc Cu and fcc Al.", "Our list of phases has no other structure of this formula, so none was compared."], "structure": {"cell": {"a": 6.091, "c": 4.258}, "sites": [["Zr", "3f", 0.3584, 0, 0], ["Cu", "3g", 0.7694, 0, 0.5], ["Al", "2d", "1/3", "2/3", 0.5]], "relaxed_in": "r²SCAN", "before_relaxation": {"source": "a calculated one from the Alexandria database", "space_group": "P-62m", "cell": {"a": 6.156, "c": 4.245}, "sites": [["Zr", "3f", 0.361, 0, 0], ["Cu", "3g", 0.7688, 0, 0.5], ["Al", "2d", "1/3", "2/3", 0.5]]}}, "values": {"formation_energy_eV_per_atom": -0.291, "energy_above_hull_meV_per_atom": 107, "cohesive_energy_eV_per_atom": 4.78, "band_gap_eV": 0.0, "states_at_fermi_level_per_eV_per_atom": 0.8, "unenhanced_sommerfeld_coefficient_mJ_per_K2_per_mol_of_atoms": 1.89, "density_g_per_cm3": 6.29, "volume_Å3_per_atom": 17.1, "magnetic_order": "none", "dimensions_of_bonding": 3, "is_polar": false, "nearest_neighbours_Å": {"Cu–Al": 2.41, "Zr–Cu": 2.86}, "neighbours": {"Zr": "6 Cu (4 at 2.86 and 2 at 3.29 Å), 4 Al at 2.89 Å and 6 Zr (4 at 3.39 and 2 at 3.78 Å)", "Cu": "2 Al at 2.41 Å, 2 Cu at 2.43 Å and 6 Zr (4 at 2.86 and 2 at 3.29 Å)", "Al": "3 Cu at 2.41 Å and 6 Zr at 2.89 Å"}, "shortest_distances_of_other_pairs_Å": {"Al–Al": 3.52}, "lowest_mixture_of_other_formulas": [{"formula": "ZrCuAl", "space_group": "P-62m", "share_of_atoms": 0.641, "formation_energy_eV_per_atom": -0.475, "structure_is_from": "Alexandria"}, {"formula": "Zr7Cu10", "space_group": "Cmce", "share_of_atoms": 0.274, "formation_energy_eV_per_atom": -0.183, "structure_is_from": "the Materials Project"}, {"formula": "Zr4Al3", "space_group": "P6/mmm", "share_of_atoms": 0.085, "formation_energy_eV_per_atom": -0.512, "structure_is_from": "the Materials Project"}], "energy_above_that_mixture_meV_per_atom": 107}, "notes_on_the_results": {"notes": ["No lower state came from starting with parallel or opposed spins."]}, "run_times": {"relaxation_and_ground_state": ["The learned potential PET-MAD, first guess at the structure, which DFT may not use (8 atoms): 10 s on 4 vCPUs (AMD EPYC).", "r²SCAN single point, 8 runs: from 9 s (8 atoms, 288 k-points, light settings) to 1.8 min (8 atoms, 288 k-points, spin-polarised, light settings) on 4 vCPUs (Intel Xeon), summing to 5.7 min.", "r²SCAN single point, 3 runs (16 atoms, 144 k-points, spin-polarised, light settings): 20 to 27 s each on 16 vCPUs (Intel Xeon), summing to 69 s.", "r²SCAN relaxation (8 atoms, 324 k-points, 5 steps): 33 s on 4 vCPUs (Intel Xeon).", "r²SCAN single point with band energies (8 atoms, 441 k-points, bands at 164 k-points): 25 s on 4 vCPUs (Intel Xeon).", "Together these used 46 vCPU-minutes."]}}